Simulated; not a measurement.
{"formula": "C16H12N2O", "space_group": "P1", "property": "band gap", "method": {"name": "HSE06, without phonons or spin–orbit coupling, but for the values that name the coupling", "program": "dft", "known_error": ""}, "notes": ["Coordinates of k are in the reciprocal axes of the conventional cell."], "caution": "The crystal's structure or ground state is in some doubt; see the notes after the results.", "values": {"band_gap_eV": 3.78, "gap_type": "indirect, but nearly direct", "valence_top_at": "zone-boundary point k = (0.5, −0.5, 0)", "conduction_bottom_at": "zone-boundary point k = (0, 0.5, 0)", "least_direct_gap_eV": 3.81, "least_direct_gap_at": "zone-boundary point k = (0, 0.5, 0)", "band_gap_with_spin_orbit_eV": 3.78}, "structure": {"cell": {"a": 8.039, "b": 8.186, "c": 11.52, "alpha": 96.02, "beta": 110.62, "gamma": 111.05}, "sites": [["C", "1a", 0, 0, 0], ["C", "1a", 0.017, 0.3381, 0.7958], ["C", "1a", 0.107, 0.303, 0.314], ["C", "1a", 0.1092, 0.0336, 0.3801], ["C", "1a", 0.1799, 0.1725, 0.3264], ["C", "1a", 0.318, 0.7224, 0.644], ["C", "1a", 0.3879, 0.7931, 0.2742], ["C", "1a", 0.4426, 0.8319, 0.1725], ["C", "1a", 0.447, 0.5347, 0.1269], ["C", "1a", 0.4687, 0.9986, 0.1436], ["C", "1a", 0.4747, 0.7058, 0.1001], ["C", "1a", 0.5177, 0.2615, 0.764], ["C", "1a", 0.5232, 0.7368, 0.6955], ["C", "1a", 0.5237, 0.039, 0.0458], ["C", "1a", 0.5319, 0.746, 0.0016], ["C", "1a", 0.5555, 0.9132, -0.0252], ["C", "1a", 0.5828, 0.6351, 0.6278], ["C", "1a", 0.6337, 0.1917, 0.6041], ["C", "1a", 0.6634, 0.8541, 0.8151], ["C", "1a", 0.6714, 0.2592, 0.7308], ["C", "1a", 0.775, 0.6533, 0.679], ["C", "1a", 0.7901, 0.2039, 0.5732], ["C", "1a", 0.8568, 0.8754, 0.8698], ["C", "1a", 0.8648, 0.3347, 0.8286], ["C", "1a", 0.8803, 0.4355, 0.3426], ["C", "1a", 0.8943, 0.8802, 0.4872], ["C", "1a", 0.9035, 0.4133, 0.9562], ["C", "1a", 0.8967, 0.1575, 0.4104], ["C", "1a", 0.9104, 0.7719, 0.7982], ["C", "1a", 0.9624, 0.2976, 0.3558], ["C", "1a", 0.9659, 0.024, 0.4242], ["C", "1a", 0.9811, 0.2753, 0.6692], ["H", "1a", 0.0098, 0.9242, 0.0732], ["H", "1a", 0.0609, 0.7865, 0.8374], ["H", "1a", 0.1019, 0.2815, 0.6459], ["H", "1a", 0.1462, 0.0654, 1.0028], ["H", "1a", 0.1653, 0.3903, 0.8696], ["H", "1a", 0.1609, 0.4105, 0.2712], ["H", "1a", 0.1635, 0.9296, 0.3877], ["H", "1a", 0.2477, 0.6784, 0.7082], ["H", "1a", 0.292, 0.18, 0.293], ["H", "1a", 0.2302, 0.626, 0.5496], ["H", "1a", 0.3163, 0.8535, 0.6349], ["H", "1a", 0.4464, 0.0974, 0.1988], ["H", "1a", 0.4773, 0.5432, 0.5341], ["H", "1a", 0.4859, 0.1354, 0.529], ["H", "1a", 0.5436, 0.1681, 0.0233], ["H", "1a", 0.557, 0.6482, 0.9472], ["H", "1a", 0.7353, 0.3806, 0.2624], ["H", "1a", 0.7354, 0.8236, 0.4555], ["H", "1a", 0.8203, 0.5752, 0.6247], ["H", "1a", 0.9357, 0.771, 0.4677], ["H", "1a", 0.9755, 0.5535, 0.3243], ["H", "1a", 0.8619, 0.4781, 0.4286], ["H", "1a", 0.959, 0.9346, 0.5916], ["H", "1a", 0.9589, 0.1057, 0.0284], ["O", "1a", 0.6074, 0.9637, 0.8804], ["O", "1a", 0.7449, 0.1466, 0.4471], ["N", "1a", 0.3465, 0.7649, 0.359], ["N", "1a", 0.3992, 0.2694, 0.7962], ["N", "1a", 0.4224, 0.3947, 0.1476], ["N", "1a", 0.9345, 0.4815, 0.0595]], "relaxed_in": "r²SCAN+rVV10", "starting_structure": "a measured one from the Crystallography Open Database"}, "ground_state": {"method": "r²SCAN+rVV10", "program": "dft", "energy_above_hull_meV_per_atom": 247, "band_gap_eV": 3.02, "magnetic_order": "none"}, "notes_on_the_results": {"notes": ["Spin–orbit coupling doesn't change the gap in r²SCAN on this structure, and so is taken not to change HSE06's.", "The remaining notes are on the crystal's structure and ground state.", "The crystal's relaxation moved far from the starting structure.", "Its volume ends 7% smaller than in the measured structure from which it began. The calculation leaves out thermal and zero-point expansion."]}, "run_times": {"this_property": ["HSE06 single point with band energies (62 atoms, 12 k-points, bands at 7 k-points): 34 s on 32 vCPUs (AMD EPYC).", "r²SCAN single point, 2 runs (62 atoms): 12 s (18 k-points) and 37 s (60 k-points) on 16 vCPUs.", "r²SCAN single point with band energies, 3 runs (62 atoms, 18 k-points): from 21 s (bands at 30 k-points) to 50 s (bands at 97 k-points) on 16 vCPUs (AMD EPYC), summing to 1.9 min.", "r²SCAN+SOC single point with band energies (62 atoms, 18 k-points, with a search for the band edges over many further k-points): 2.5 min on 16 vCPUs (AMD EPYC).", "Together these used 1.7 vCPU-hours.", "Of these, the runs added for a study of the band edges with spin–orbit coupling (methods run: r²SCAN, r²SCAN+SOC) used 83 vCPU-minutes.", "A calculation may also rest on runs that weren't added for it."]}}